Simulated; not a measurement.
{"material": "amorphous SiO₂/largely crystalline HfO₂ with an oxide layer of 75% Mo and 25% Pb", "family": "dipole layers between amorphous silica and largely crystalline hafnia", "design": {"dopant": "Mo", "codopant": "Pb", "share": 25}, "added_cations_1e14_per_cm2": {"Mo": 5.44, "Pb": 1.81}, "method": "Learned potentials made this structure. NEP89 quenched the two films, and PET-MAD relaxed them, and then, with every mass set to 25 u, melted the middle of the stack at 5000 K, held it at 3200 K for 4.5 ps, cooled it to 1400 K in 9 ps and then to 100 K, and relaxed it. r²SCAN at 500 eV (PAW, Γ point, dipole correction) then relaxed it for up to 12 steps, towards 0.12 eV/Å. Atoms tagged 0 stayed where the potentials put them, and those tagged 2 moved as one body. The undoped stacks' and crystalline oxides' values were calculated beforehand in the DFT code, with the same PAW files. A threshold shift is the vacuum step of a blank, which is the same stack with a layer of HfO₂, less this stack's.", "check_against_measurements": "This method missed its check: for six elements, differences between mean shifts were 0.32 V off, where 0.25 was allowed and predicting no change gives 0.44. That supports a large change's direction, and not its size. The other quantities are unchecked. No measured shift was compared for Mo. No measured shift was compared for Pb.", "limits": "There is no silicon channel, gate metal or fixed charge, and the layer was put at the interface by hand. The potentials have no explicit long-range electrostatics. PET-MAD's energies favour large dipoles more than r²SCAN's do, so it probably exaggerates differences between layers. The slab's free faces can set its gap. The melt's height is fixed by an assumed volume for each oxide, which the added thickness mostly repeats.", "note": "This is one small glass. Its step scatters from glass to glass by 0.6 to 1.2 V, depending on the layer, so only the mean of many is a prediction. A state's shares are as the DFT code divides it among the atoms, and another division would give other shares.", "zero_of_the_shifts": "The blank only adds HfO₂ to HfO₂, which should shift nothing, yet its vacuum step lies 0.26 ± 0.05 V from that of the stack with no layer, for an unknown cause. So the zero of these shifts is unsure by about that much, and those from the blank were mostly more negative than the measured ones.", "threshold_shift_of_all_cells_V": {"mean": -0.467, "standard_error": 0.072, "cells": 124, "mean_from_the_stack_with_no_layer": -0.209}, "left_out_of_the_mean_because": "the gap was under 0.2 eV", "r2SCAN": {"vacuum_step_hafnia_less_silica_eV": -2.804, "slab_gap_eV": 0.03, "highest_filled_state_shares": {"O": 0.95, "Si": 0.05, "Hf": 0.0, "Mo": 0.0, "Pb": 0.0}, "lowest_empty_state_shares": {"O": 0.34, "Si": 0.0, "Hf": 0.04, "Mo": 0.61, "Pb": 0.0}, "threshold_shift_V": 1.182, "largest_force_left_eV_per_angstrom": 0.249, "dopants": {"Mo": {"effective_coordination_number": 4.22, "oxygen_bond_angstrom": 1.803, "share_of_its_oxygens_on_Si": 0.04, "share_of_its_oxygens_on_Hf": 0.62}, "Pb": {"effective_coordination_number": 5.06, "oxygen_bond_angstrom": 2.45, "share_of_its_oxygens_on_Si": 0.17, "share_of_its_oxygens_on_Hf": 0.25}}, "Si_O_Si_bridges": 47, "oxygens_on_one_Si": 2, "O_O_bonds": 0}, "structure_from_the_learned_potentials": {"cell_angstrom": [10.5, 10.5, 30.0], "elements": "O Si O Si O O O Si Si Si Si O O O O O O O Si O O O O O O O O Si Si O O O Si Si Si Si O O O O O Si O Si Si O O Si O O O Si Si Si O O Si O O O O O O O O O O Si Si O O Si O O O O Hf O Hf O Hf O O O O O O O Hf O O O O Hf O Hf Hf Hf Hf Hf O O O O O O O O Hf Hf O O O O O O O O Hf Hf O O Hf O Hf O O Hf O Hf O Hf O O Hf O Hf O Hf Hf O Hf O O Mo O O O Mo O Mo O O O O Pb O Mo Mo Pb O Mo O O O O O O O O O O", "tags": "1110001101110111100011001101110100101100111100011110000000010000010000011221121111111212211212212211222212111121112221121222222221121121221211221111111111111111111111111111", "positions_angstrom": [[8.341, 5.512, 11.86], [3.586, 2.37, 12.732], [6.509, 2.371, 9.734], [8.991, 2.382, 6.129], [5.299, 9.043, 7.028], [9.316, 6.219, 5.043], [2.424, 1.224, 12.784], [8.951, 0.943, 11.276], [4.609, 7.704, 7.611], [2.144, 4.803, 11.151], [6.312, 2.433, 11.336], [1.601, 9.39, 8.452], [9.418, 9.768, 7.391], [10.426, 1.471, 11.708], [7.164, 5.272, 9.54], [3.011, 6.218, 11.142], [4.379, 5.157, 9.281], [3.86, 3.095, 7.917], [1.38, 1.75, 6.488], [6.755, 5.609, 5.036], [2.939, 3.705, 12.046], [4.52, 7.699, 9.254], [10.026, 8.776, 5.042], [5.055, 3.831, 5.777], [6.296, 3.974, 11.766], [8.763, 1.103, 9.683], [8.08, 2.36, 7.483], [4.393, 6.438, 10.274], [9.813, 5.895, 11.252], [10.03, 7.376, 11.882], [10.437, 7.407, 7.241], [7.63, 1.637, 11.986], [5.292, 5.45, 5.709], [2.692, 6.386, 6.06], [2.308, 0.246, 8.81], [8.342, 5.941, 8.669], [5.691, 6.437, 11.283], [9.681, 5.76, 9.627], [0.071, 2.704, 6.402], [8.96, 0.892, 5.425], [2.015, 4.266, 9.616], [1.37, 0.652, 11.701], [0.624, 5.04, 11.703], [10.156, 8.859, 11.31], [9.948, 10.167, 5.892], [8.339, 5.241, 7.228], [8.464, 3.611, 5.21], [7.511, 1.542, 8.744], [8.886, 9.852, 11.697], [0.958, 9.59, 11.938], [9.0, 0.158, 14.649], [4.161, 2.634, 6.394], [5.199, 0.071, 7.543], [8.218, 5.172, 5.609], [0.951, 0.298, 5.89], [2.693, 2.35, 5.723], [10.4, 7.28, 5.61], [2.547, 5.174, 7.153], [3.906, 0.121, 8.522], [10.117, 8.74, 9.721], [8.208, 7.57, 8.51], [5.4, 6.366, 7.076], [3.919, 6.022, 5.026], [6.625, 0.3, 8.251], [1.715, 1.569, 8.052], [2.18, 0.771, 10.343], [4.995, 1.237, 6.417], [9.597, 8.398, 8.241], [3.162, 4.442, 8.481], [3.12, 7.67, 6.954], [1.366, 6.71, 5.208], [6.888, 5.33, 11.139], [6.75, 6.298, 17.469], [1.798, 9.717, 24.97], [1.799, 6.219, 24.974], [10.476, 4.526, 19.267], [3.886, 4.425, 20.842], [1.797, 2.716, 24.97], [6.509, 9.851, 19.37], [0.088, 6.23, 21.262], [3.994, 0.964, 20.839], [0.203, 8.228, 19.447], [2.778, 2.585, 20.796], [2.846, 6.273, 21.08], [5.296, 1.042, 19.315], [4.203, 4.469, 22.96], [8.028, 9.597, 20.874], [9.453, 4.474, 22.959], [2.949, 7.968, 24.546], [5.273, 9.746, 21.203], [0.086, 9.746, 21.371], [9.457, 7.967, 22.961], [6.182, 1.116, 15.275], [2.946, 0.967, 24.543], [6.724, 0.97, 23.157], [1.386, 6.287, 19.629], [0.363, 9.717, 23.441], [5.614, 6.218, 23.445], [4.093, 7.917, 20.862], [6.471, 6.028, 19.507], [9.45, 0.973, 22.958], [1.478, 4.469, 23.156], [9.49, 9.721, 24.909], [9.488, 2.721, 24.91], [7.966, 8.751, 18.292], [9.491, 6.219, 24.916], [5.277, 4.403, 19.388], [2.642, 9.719, 21.337], [9.276, 8.044, 20.888], [9.191, 4.458, 20.831], [6.728, 4.47, 23.154], [2.489, 4.584, 19.341], [0.023, 2.772, 21.216], [1.011, 7.019, 14.801], [4.2, 0.968, 22.96], [7.05, 6.218, 24.973], [4.24, 9.72, 24.918], [1.502, 2.624, 17.528], [6.612, 2.675, 19.586], [8.195, 0.969, 24.542], [5.407, 9.612, 17.402], [4.24, 6.216, 24.914], [8.2, 7.968, 24.544], [1.483, 7.968, 23.154], [2.946, 4.466, 24.544], [7.047, 2.721, 24.971], [6.73, 7.967, 23.156], [5.61, 2.72, 23.444], [7.049, 9.717, 24.971], [9.19, 0.974, 20.817], [8.087, 6.427, 20.678], [5.611, 9.718, 23.445], [8.031, 2.724, 21.093], [9.264, 6.871, 16.495], [0.36, 2.719, 23.441], [3.301, 7.804, 16.347], [8.198, 4.469, 24.544], [1.474, 0.968, 23.154], [1.272, 2.892, 19.415], [0.362, 6.22, 23.444], [5.285, 2.675, 21.299], [2.553, 2.625, 15.855], [4.205, 7.974, 22.963], [4.237, 2.718, 24.913], [10.142, 0.813, 15.832], [7.817, 0.989, 19.299], [0.886, 1.841, 14.974], [4.925, 1.827, 11.927], [4.106, 9.521, 16.198], [2.688, 0.301, 19.134], [5.858, 2.717, 15.936], [0.324, 0.804, 19.543], [4.698, 9.396, 14.61], [3.128, 0.48, 16.219], [0.356, 10.025, 16.714], [6.989, 10.04, 13.707], [5.328, 6.164, 21.298], [1.492, 9.713, 19.895], [7.796, 7.656, 16.845], [8.825, 4.138, 17.067], [2.612, 8.13, 19.384], [2.03, 6.454, 16.003], [6.586, 3.963, 15.009], [3.951, 2.647, 14.28], [7.841, 4.399, 19.244], [7.186, 8.376, 15.388], [6.856, 2.832, 17.466], [4.298, 3.014, 16.82], [9.286, 1.897, 16.94], [2.413, 4.751, 15.595], [5.586, 7.9, 19.464], [1.182, 6.392, 17.55]]}, "structure_after_r2SCAN": {"cell_angstrom": [10.5, 10.5, 30.0], "elements": "O Si O Si O O O Si Si Si Si O O O O O O O Si O O O O O O O O Si Si O O O Si Si Si Si O O O O O Si O Si Si O O Si O O O Si Si Si O O Si O O O O O O O O O O Si Si O O Si O O O O Hf O Hf O Hf O O O O O O O Hf O O O O Hf O Hf Hf Hf Hf Hf O O O O O O O O Hf Hf O O O O O O O O Hf Hf O O Hf O Hf O O Hf O Hf O Hf O O Hf O Hf O Hf Hf O Hf O O Mo O O O Mo O Mo O O O O Pb O Mo Mo Pb O Mo O O O O O O O O O O", "tags": "1110001101110111100011001101110100101100111100011110000000010000010000011221121111111212211212212211222212111121112221121222222221121121221211221111111111111111111111111111", "positions_angstrom": [[8.323, 5.546, 11.872], [3.503, 2.403, 12.692], [6.478, 2.363, 9.742], [8.991, 2.382, 6.129], [5.299, 9.043, 7.028], [9.316, 6.219, 5.043], [2.306, 1.302, 12.804], [8.892, 0.925, 11.286], [4.609, 7.704, 7.611], [2.118, 4.843, 11.124], [6.275, 2.427, 11.339], [1.596, 9.388, 8.531], [9.418, 9.768, 7.391], [10.36, 1.483, 11.7], [7.161, 5.269, 9.544], [2.986, 6.252, 11.129], [4.374, 5.144, 9.304], [3.86, 3.095, 7.917], [1.38, 1.75, 6.488], [6.755, 5.609, 5.036], [2.923, 3.762, 12.038], [4.534, 7.695, 9.255], [10.026, 8.776, 5.042], [5.055, 3.831, 5.777], [6.317, 3.964, 11.78], [8.719, 1.089, 9.7], [8.08, 2.36, 7.483], [4.382, 6.442, 10.272], [9.799, 5.914, 11.257], [10.037, 7.389, 11.89], [10.437, 7.407, 7.241], [7.558, 1.59, 12.006], [5.292, 5.45, 5.709], [2.692, 6.386, 6.06], [2.306, 0.247, 8.819], [8.342, 5.941, 8.669], [5.672, 6.417, 11.297], [9.673, 5.764, 9.638], [0.071, 2.704, 6.402], [8.96, 0.892, 5.425], [2.001, 4.279, 9.607], [1.312, 0.683, 11.675], [0.609, 5.054, 11.709], [10.131, 8.872, 11.313], [9.948, 10.167, 5.892], [8.339, 5.241, 7.228], [8.464, 3.611, 5.21], [7.492, 1.548, 8.738], [8.855, 9.849, 11.756], [0.929, 9.62, 11.934], [8.65, -0.221, 15.032], [4.161, 2.634, 6.394], [5.199, 0.071, 7.543], [8.218, 5.172, 5.609], [0.951, 0.298, 5.89], [2.693, 2.35, 5.723], [10.4, 7.28, 5.61], [2.547, 5.174, 7.153], [3.906, 0.121, 8.522], [10.048, 8.771, 9.737], [8.208, 7.57, 8.51], [5.4, 6.366, 7.076], [3.919, 6.022, 5.026], [6.625, 0.3, 8.251], [1.715, 1.569, 8.052], [2.178, 0.824, 10.358], [4.995, 1.237, 6.417], [9.597, 8.398, 8.241], [3.162, 4.442, 8.481], [3.12, 7.67, 6.954], [1.366, 6.71, 5.208], [6.882, 5.328, 11.136], [5.85, 6.238, 17.273], [0.821, 9.562, 24.753], [0.822, 6.065, 24.757], [9.575, 4.344, 19.004], [2.983, 4.261, 20.629], [0.819, 2.562, 24.753], [5.633, 9.666, 19.318], [-0.863, 6.06, 21.033], [3.048, 0.796, 20.609], [-0.688, 7.997, 19.233], [1.843, 2.43, 20.609], [1.899, 6.13, 20.903], [4.436, 0.84, 19.14], [3.226, 4.315, 22.744], [7.085, 9.502, 20.842], [8.475, 4.32, 22.742], [1.972, 7.813, 24.329], [4.334, 9.59, 21.033], [-0.845, 9.565, 21.104], [8.479, 7.812, 22.744], [5.901, 1.007, 14.996], [1.968, 0.813, 24.326], [5.746, 0.815, 22.94], [0.497, 6.163, 19.435], [-0.614, 9.563, 23.224], [4.636, 6.064, 23.228], [3.105, 7.785, 20.645], [5.551, 5.89, 19.347], [8.472, 0.819, 22.741], [0.501, 4.315, 22.939], [8.512, 9.567, 24.692], [8.51, 2.567, 24.693], [7.209, 8.364, 18.54], [8.514, 6.064, 24.699], [4.385, 4.248, 19.17], [1.702, 9.531, 21.072], [8.31, 7.91, 20.607], [8.278, 4.334, 20.596], [5.75, 4.316, 22.938], [1.585, 4.435, 19.177], [-0.905, 2.659, 21.028], [0.35, 6.67, 14.63], [3.222, 0.814, 22.743], [6.073, 6.064, 24.756], [3.263, 9.565, 24.701], [1.052, 2.407, 17.391], [5.72, 2.506, 19.324], [7.217, 0.815, 24.325], [4.947, 9.327, 17.187], [3.263, 6.062, 24.697], [7.222, 7.814, 24.327], [0.506, 7.814, 22.937], [1.968, 4.312, 24.327], [6.07, 2.566, 24.754], [5.753, 7.813, 22.939], [4.632, 2.566, 23.227], [6.072, 9.563, 24.754], [8.29, 0.838, 20.62], [7.132, 6.248, 20.568], [4.634, 9.563, 23.228], [7.101, 2.585, 20.834], [8.545, 6.6, 16.782], [-0.617, 2.565, 23.224], [2.746, 7.566, 15.994], [7.22, 4.315, 24.327], [0.497, 0.814, 22.937], [0.392, 2.73, 19.204], [-0.615, 6.065, 23.228], [4.344, 2.521, 21.077], [2.109, 2.399, 15.76], [3.228, 7.82, 22.746], [3.26, 2.564, 24.696], [9.788, 0.554, 16.122], [6.954, 0.774, 19.099], [0.485, 1.346, 15.014], [4.869, 1.862, 11.956], [3.682, 9.224, 15.931], [1.849, 0.182, 18.941], [5.322, 2.524, 15.673], [-0.541, 0.74, 19.405], [4.422, 9.175, 14.404], [2.742, 0.19, 15.949], [-0.042, 9.85, 17.222], [6.825, 9.841, 13.649], [4.374, 5.992, 21.087], [0.557, 9.578, 19.566], [7.092, 7.484, 16.903], [8.078, 4.004, 16.876], [1.723, 7.951, 19.124], [1.452, 6.194, 15.796], [6.164, 3.874, 14.997], [3.767, 2.644, 14.286], [6.931, 4.304, 19.02], [6.817, 8.223, 15.366], [6.243, 2.561, 17.282], [3.803, 2.607, 16.771], [8.927, 1.807, 17.024], [1.911, 4.492, 15.433], [4.636, 7.754, 19.294], [0.595, 6.159, 17.318]]}, "run_times": ["melt and quench of 2 cells with the learned potential PET-MAD, 64 runs (172 atoms): 2,298 to 9,386 s each on 4 vCPUs (AMD EPYC, Intel Xeon).", "r²SCAN relaxation, 128 runs (172 atoms): 112 to 1,208 s each on 16 vCPUs (AMD EPYC, Intel Xeon).", "HSE06 single point, 4 runs (172 atoms): 526 to 946 s each on 16 vCPUs (AMD EPYC, Intel Xeon)."]}